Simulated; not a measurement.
{"series": "A molecule breaks one of a surface atom's bonds (the etchant: H₂O; the proton's relay: none; the surface: β-Si₃N₄(0001) with 6.0 NH₂ and 6.0 NH per nm²; the site: 1; the bond: to *NH (a back bond); the atom's bonds to the solid: 3)", "what_changes": "the atom's end groups", "about": "These values are gathered from the members' own records, and the series may have further members that aren't given here. A pair of members is compared in the methods that have both. The methods disagree on it if two put it in opposite orders, each by more than any stated margin, and it's otherwise too close to tell if one is within that margin. Signs are counted likewise. A percentage is null where the mean size is within the margin. Agreement between methods doesn't show that they're right.", "quantities": [{"quantity": "the barrier from the lowest earlier minimum on the surface to the saddle, in eV", "methods_and_checks": ["Plane-wave PAW DFT on slabs in VASP 6.6.1, with no zero-point terms. A learned potential proposed the structures, r²SCAN+rVV10 converged them, and any other method is a single point on those. Where 17 saddles from the same search were set against experiments, mostly for small molecules on silicon and metals, r²SCAN+rVV10's energy from the gas was off by 0.38 eV on average (70% of their mean size), and too low in 16. Against seven measured activation energies of eliminations from silanes, halodisilanes and germanes in the gas, r²SCAN+rVV10 with zero-point terms was off by 0.18 eV on average (8%), and missed our mark on the changes between like reactions (0.28 eV off, or about 100% of their mean size). On those molecules ωB97M-V (7%) and CCSD(T) (5%) met our marks. The highest step of one atom's removal didn't predict the measured activation energies of eight whole etches of Si and SiO₂, and missed our mark. Three of those, all by halogens or their atoms, had a stage for which no path to a stable product was found, and the other five were off by 0.8 eV on average (about 80%). These checks, and any counts of repeated searches, are from calculations in our DFT code, another code. The quickest 26 of 28 steps that were searched afresh in both codes had the same sort of outcome, though in one a search found only a part of the path. Their r²SCAN+rVV10 barriers and other energies differed by a mean 0.018 eV (under 2%), and by at most 0.05 eV but for two reaction energies (0.13 and 0.28 eV), whose searches probably found different products. The other 2 weren't compared. RPBE has no dispersion term, so can put a state that dispersion binds, as it does a large adsorbed molecule, far too high. The methods' agreement is therefore also counted without it. A value “on a cluster” is a hybrid's on the slab, corrected to the named method on a cluster that is cut from it, and so isn't independent of that hybrid's."], "members": [{"note": "Its own record lists a doubt. The bond may stay as a dative one, so this is an addition across it.", "r²SCAN+rVV10": 2.15, "CCSD(T) on a cluster": 2.31, "HSE06-D3(BJ)": 2.2, "rev-vdW-DF2": 2.05, "RPBE": 2.41, "ωB97M-V on a cluster": 2.25}, {"note": "Its own record lists a doubt. The bond may stay as a dative one, so this is an addition across it.", "r²SCAN+rVV10": 1.93, "CCSD(T) on a cluster": 2.12, "HSE06-D3(BJ)": 2.0, "rev-vdW-DF2": 1.86, "RPBE": 2.26, "ωB97M-V on a cluster": 2.05}, {"note": "Its own record lists a doubt. The bond may stay as a dative one, so this is an addition across it.", "r²SCAN+rVV10": 1.99, "CCSD(T) on a cluster": 2.21, "HSE06-D3(BJ)": 2.09, "rev-vdW-DF2": 1.96, "RPBE": 2.39, "ωB97M-V on a cluster": 2.14}, {"note": "Its own record lists a doubt. The bond may stay as a dative one, so this is an addition across it.", "r²SCAN+rVV10": 1.81, "CCSD(T) on a cluster": 2.03, "HSE06-D3(BJ)": 1.88, "rev-vdW-DF2": 1.75, "RPBE": 2.2, "ωB97M-V on a cluster": 1.96}, {"note": "The reacting atom loses a halogen on the way, so the path doesn't end in the named product. The bond may stay as a dative one, so this is an addition across it."}, {"note": "The reacting atom loses a halogen on the way, so the path doesn't end in the named product. The bond may stay as a dative one, so this is an addition across it."}, {"note": "Its own record lists a doubt. The bond may stay as a dative one, so this is an addition across it.", "r²SCAN+rVV10": 1.72, "CCSD(T) on a cluster": 1.93, "HSE06-D3(BJ)": 1.76, "rev-vdW-DF2": 1.64, "RPBE": 1.88, "ωB97M-V on a cluster": 1.85}]}, {"quantity": "the largest rise on the whole way from the reactants to the products, any desorption included, in eV", "methods_and_checks": ["Plane-wave PAW DFT on slabs in VASP 6.6.1, with no zero-point terms. A learned potential proposed the structures, r²SCAN+rVV10 converged them, and any other method is a single point on those. Where 17 saddles from the same search were set against experiments, mostly for small molecules on silicon and metals, r²SCAN+rVV10's energy from the gas was off by 0.38 eV on average (70% of their mean size), and too low in 16. Against seven measured activation energies of eliminations from silanes, halodisilanes and germanes in the gas, r²SCAN+rVV10 with zero-point terms was off by 0.18 eV on average (8%), and missed our mark on the changes between like reactions (0.28 eV off, or about 100% of their mean size). On those molecules ωB97M-V (7%) and CCSD(T) (5%) met our marks. The highest step of one atom's removal didn't predict the measured activation energies of eight whole etches of Si and SiO₂, and missed our mark. Three of those, all by halogens or their atoms, had a stage for which no path to a stable product was found, and the other five were off by 0.8 eV on average (about 80%). These checks, and any counts of repeated searches, are from calculations in our DFT code, another code. The quickest 26 of 28 steps that were searched afresh in both codes had the same sort of outcome, though in one a search found only a part of the path. Their r²SCAN+rVV10 barriers and other energies differed by a mean 0.018 eV (under 2%), and by at most 0.05 eV but for two reaction energies (0.13 and 0.28 eV), whose searches probably found different products. The other 2 weren't compared. RPBE has no dispersion term, so can put a state that dispersion binds, as it does a large adsorbed molecule, far too high. The methods' agreement is therefore also counted without it. A value “on a cluster” is a hybrid's on the slab, corrected to the named method on a cluster that is cut from it, and so isn't independent of that hybrid's."], "members": [{"note": "Its own record lists a doubt. The bond may stay as a dative one, so this is an addition across it.", "r²SCAN+rVV10": 2.15, "CCSD(T) on a cluster": 2.31, "HSE06-D3(BJ)": 2.2, "rev-vdW-DF2": 2.05, "RPBE": 2.41, "ωB97M-V on a cluster": 2.25}, {"note": "Its own record lists a doubt. The bond may stay as a dative one, so this is an addition across it.", "r²SCAN+rVV10": 1.93, "CCSD(T) on a cluster": 2.12, "HSE06-D3(BJ)": 2.0, "rev-vdW-DF2": 1.86, "RPBE": 2.26, "ωB97M-V on a cluster": 2.05}, {"note": "Its own record lists a doubt. The bond may stay as a dative one, so this is an addition across it.", "r²SCAN+rVV10": 1.99, "CCSD(T) on a cluster": 2.21, "HSE06-D3(BJ)": 2.09, "rev-vdW-DF2": 1.96, "RPBE": 2.39, "ωB97M-V on a cluster": 2.14}, {"note": "Its own record lists a doubt. The bond may stay as a dative one, so this is an addition across it.", "r²SCAN+rVV10": 1.81, "CCSD(T) on a cluster": 2.03, "HSE06-D3(BJ)": 1.88, "rev-vdW-DF2": 1.75, "RPBE": 2.2, "ωB97M-V on a cluster": 1.96}, {"note": "The reacting atom loses a halogen on the way, so the path doesn't end in the named product. The bond may stay as a dative one, so this is an addition across it."}, {"note": "The reacting atom loses a halogen on the way, so the path doesn't end in the named product. The bond may stay as a dative one, so this is an addition across it."}, {"note": "Its own record lists a doubt. The bond may stay as a dative one, so this is an addition across it.", "r²SCAN+rVV10": 1.72, "CCSD(T) on a cluster": 1.93, "HSE06-D3(BJ)": 1.76, "rev-vdW-DF2": 1.64, "RPBE": 1.88, "ωB97M-V on a cluster": 1.85}]}, {"quantity": "the saddle's energy from the gas, in eV", "methods_and_checks": ["Plane-wave PAW DFT on slabs in VASP 6.6.1, with no zero-point terms. A learned potential proposed the structures, r²SCAN+rVV10 converged them, and any other method is a single point on those. Where 17 saddles from the same search were set against experiments, mostly for small molecules on silicon and metals, r²SCAN+rVV10's energy from the gas was off by 0.38 eV on average (70% of their mean size), and too low in 16. Against seven measured activation energies of eliminations from silanes, halodisilanes and germanes in the gas, r²SCAN+rVV10 with zero-point terms was off by 0.18 eV on average (8%), and missed our mark on the changes between like reactions (0.28 eV off, or about 100% of their mean size). On those molecules ωB97M-V (7%) and CCSD(T) (5%) met our marks. The highest step of one atom's removal didn't predict the measured activation energies of eight whole etches of Si and SiO₂, and missed our mark. Three of those, all by halogens or their atoms, had a stage for which no path to a stable product was found, and the other five were off by 0.8 eV on average (about 80%). These checks, and any counts of repeated searches, are from calculations in our DFT code, another code. The quickest 26 of 28 steps that were searched afresh in both codes had the same sort of outcome, though in one a search found only a part of the path. Their r²SCAN+rVV10 barriers and other energies differed by a mean 0.018 eV (under 2%), and by at most 0.05 eV but for two reaction energies (0.13 and 0.28 eV), whose searches probably found different products. The other 2 weren't compared. RPBE has no dispersion term, so can put a state that dispersion binds, as it does a large adsorbed molecule, far too high. The methods' agreement is therefore also counted without it. A value “on a cluster” is a hybrid's on the slab, corrected to the named method on a cluster that is cut from it, and so isn't independent of that hybrid's."], "members": [{"note": "Its own record lists a doubt. The bond may stay as a dative one, so this is an addition across it.", "r²SCAN+rVV10": 1.58, "CCSD(T) on a cluster": 1.83, "HSE06-D3(BJ)": 1.71, "rev-vdW-DF2": 1.59, "RPBE": 2.34, "ωB97M-V on a cluster": 1.77}, {"note": "Its own record lists a doubt. The bond may stay as a dative one, so this is an addition across it.", "r²SCAN+rVV10": 1.4, "CCSD(T) on a cluster": 1.67, "HSE06-D3(BJ)": 1.52, "rev-vdW-DF2": 1.38, "RPBE": 2.14, "ωB97M-V on a cluster": 1.59}, {"note": "Its own record lists a doubt. The bond may stay as a dative one, so this is an addition across it.", "r²SCAN+rVV10": 1.43, "CCSD(T) on a cluster": 1.7, "HSE06-D3(BJ)": 1.56, "rev-vdW-DF2": 1.43, "RPBE": 2.14, "ωB97M-V on a cluster": 1.62}, {"note": "Its own record lists a doubt. The bond may stay as a dative one, so this is an addition across it.", "r²SCAN+rVV10": 1.36, "CCSD(T) on a cluster": 1.64, "HSE06-D3(BJ)": 1.48, "rev-vdW-DF2": 1.36, "RPBE": 2.08, "ωB97M-V on a cluster": 1.56}, {"note": "The reacting atom loses a halogen on the way, so the path doesn't end in the named product. The bond may stay as a dative one, so this is an addition across it."}, {"note": "The reacting atom loses a halogen on the way, so the path doesn't end in the named product. The bond may stay as a dative one, so this is an addition across it."}, {"note": "Its own record lists a doubt. The bond may stay as a dative one, so this is an addition across it.", "r²SCAN+rVV10": 1.09, "CCSD(T) on a cluster": 1.36, "HSE06-D3(BJ)": 1.19, "rev-vdW-DF2": 1.1, "RPBE": 1.74, "ωB97M-V on a cluster": 1.29}]}, {"quantity": "the adsorption energy, in eV", "methods_and_checks": ["Plane-wave PAW DFT on slabs in VASP 6.6.1, with no zero-point terms. A learned potential proposed the structures, r²SCAN+rVV10 converged them, and any other method is a single point on those. Where 17 saddles from the same search were set against experiments, mostly for small molecules on silicon and metals, r²SCAN+rVV10's energy from the gas was off by 0.38 eV on average (70% of their mean size), and too low in 16. Against seven measured activation energies of eliminations from silanes, halodisilanes and germanes in the gas, r²SCAN+rVV10 with zero-point terms was off by 0.18 eV on average (8%), and missed our mark on the changes between like reactions (0.28 eV off, or about 100% of their mean size). On those molecules ωB97M-V (7%) and CCSD(T) (5%) met our marks. The highest step of one atom's removal didn't predict the measured activation energies of eight whole etches of Si and SiO₂, and missed our mark. Three of those, all by halogens or their atoms, had a stage for which no path to a stable product was found, and the other five were off by 0.8 eV on average (about 80%). These checks, and any counts of repeated searches, are from calculations in our DFT code, another code. The quickest 26 of 28 steps that were searched afresh in both codes had the same sort of outcome, though in one a search found only a part of the path. Their r²SCAN+rVV10 barriers and other energies differed by a mean 0.018 eV (under 2%), and by at most 0.05 eV but for two reaction energies (0.13 and 0.28 eV), whose searches probably found different products. The other 2 weren't compared. RPBE has no dispersion term, so can put a state that dispersion binds, as it does a large adsorbed molecule, far too high. The methods' agreement is therefore also counted without it. A value “on a cluster” is a hybrid's on the slab, corrected to the named method on a cluster that is cut from it, and so isn't independent of that hybrid's."], "members": [{"note": "Its own record lists a doubt. The bond may stay as a dative one, so this is an addition across it.", "r²SCAN+rVV10": -0.56, "CCSD(T) on a cluster": -0.48, "HSE06-D3(BJ)": -0.49, "rev-vdW-DF2": -0.47, "RPBE": -0.07, "ωB97M-V on a cluster": -0.48}, {"note": "Its own record lists a doubt. The bond may stay as a dative one, so this is an addition across it.", "r²SCAN+rVV10": -0.53, "HSE06-D3(BJ)": -0.48, "rev-vdW-DF2": -0.48, "RPBE": -0.13, "ωB97M-V on a cluster": -0.47}, {"note": "Its own record lists a doubt. The bond may stay as a dative one, so this is an addition across it.", "r²SCAN+rVV10": -0.56, "CCSD(T) on a cluster": -0.51, "HSE06-D3(BJ)": -0.53, "rev-vdW-DF2": -0.53, "RPBE": -0.25, "ωB97M-V on a cluster": -0.52}, {"note": "Its own record lists a doubt. The bond may stay as a dative one, so this is an addition across it.", "CCSD(T) on a cluster": -0.39, "HSE06-D3(BJ)": -0.4, "rev-vdW-DF2": -0.4, "RPBE": -0.12, "ωB97M-V on a cluster": -0.4}, {"note": "Its own record lists a doubt. The bond may stay as a dative one, so this is an addition across it.", "r²SCAN+rVV10": -0.55, "CCSD(T) on a cluster": -0.46, "HSE06-D3(BJ)": -0.48, "rev-vdW-DF2": -0.46, "RPBE": -0.05, "ωB97M-V on a cluster": -0.47}, {"note": "Its own record lists a doubt. The bond may stay as a dative one, so this is an addition across it.", "r²SCAN+rVV10": -0.55, "HSE06-D3(BJ)": -0.48, "rev-vdW-DF2": -0.46, "RPBE": -0.05}, {"note": "Its own record lists a doubt. The bond may stay as a dative one, so this is an addition across it.", "r²SCAN+rVV10": -0.62, "CCSD(T) on a cluster": -0.57, "HSE06-D3(BJ)": -0.57, "rev-vdW-DF2": -0.55, "RPBE": -0.14, "ωB97M-V on a cluster": -0.57}]}, {"quantity": "the reaction energy, in eV", "methods_and_checks": ["Plane-wave PAW DFT on slabs in VASP 6.6.1, with no zero-point terms. A learned potential proposed the structures, r²SCAN+rVV10 converged them, and any other method is a single point on those. Where 17 saddles from the same search were set against experiments, mostly for small molecules on silicon and metals, r²SCAN+rVV10's energy from the gas was off by 0.38 eV on average (70% of their mean size), and too low in 16. Against seven measured activation energies of eliminations from silanes, halodisilanes and germanes in the gas, r²SCAN+rVV10 with zero-point terms was off by 0.18 eV on average (8%), and missed our mark on the changes between like reactions (0.28 eV off, or about 100% of their mean size). On those molecules ωB97M-V (7%) and CCSD(T) (5%) met our marks. The highest step of one atom's removal didn't predict the measured activation energies of eight whole etches of Si and SiO₂, and missed our mark. Three of those, all by halogens or their atoms, had a stage for which no path to a stable product was found, and the other five were off by 0.8 eV on average (about 80%). These checks, and any counts of repeated searches, are from calculations in our DFT code, another code. The quickest 26 of 28 steps that were searched afresh in both codes had the same sort of outcome, though in one a search found only a part of the path. Their r²SCAN+rVV10 barriers and other energies differed by a mean 0.018 eV (under 2%), and by at most 0.05 eV but for two reaction energies (0.13 and 0.28 eV), whose searches probably found different products. The other 2 weren't compared. RPBE has no dispersion term, so can put a state that dispersion binds, as it does a large adsorbed molecule, far too high. The methods' agreement is therefore also counted without it. A value “on a cluster” is a hybrid's on the slab, corrected to the named method on a cluster that is cut from it, and so isn't independent of that hybrid's."], "members": [{"note": "Its own record lists a doubt. The bond may stay as a dative one, so this is an addition across it.", "r²SCAN+rVV10": 1.08, "CCSD(T) on a cluster": 1.18, "HSE06-D3(BJ)": 1.19, "rev-vdW-DF2": 1.11, "RPBE": 1.89, "ωB97M-V on a cluster": 1.16}, {"note": "Its own record lists a doubt. The bond may stay as a dative one, so this is an addition across it.", "r²SCAN+rVV10": 0.82, "CCSD(T) on a cluster": 0.92, "HSE06-D3(BJ)": 0.92, "rev-vdW-DF2": 0.81, "RPBE": 1.56, "ωB97M-V on a cluster": 0.89}, {"note": "Its own record lists a doubt. The bond may stay as a dative one, so this is an addition across it.", "r²SCAN+rVV10": 0.96, "CCSD(T) on a cluster": 1.08, "HSE06-D3(BJ)": 1.08, "rev-vdW-DF2": 0.98, "RPBE": 1.73, "ωB97M-V on a cluster": 1.05}, {"note": "Its own record lists a doubt. The bond may stay as a dative one, so this is an addition across it.", "r²SCAN+rVV10": 0.69, "CCSD(T) on a cluster": 0.82, "HSE06-D3(BJ)": 0.8, "rev-vdW-DF2": 0.71, "RPBE": 1.44, "ωB97M-V on a cluster": 0.79}, {"note": "Other bonds changed too, so its value isn't this step's. The bond may stay as a dative one, so this is an addition across it."}, {"note": "Its own record lists a doubt. The bond may stay as a dative one, so this is an addition across it. It's to the lowest product found.", "r²SCAN+rVV10": 0.96, "HSE06-D3(BJ)": 1.09, "rev-vdW-DF2": 0.98, "RPBE": 1.68}, {"note": "Its own record lists a doubt. The bond may stay as a dative one, so this is an addition across it.", "r²SCAN+rVV10": 0.44, "CCSD(T) on a cluster": 0.53, "HSE06-D3(BJ)": 0.51, "rev-vdW-DF2": 0.47, "RPBE": 1.0, "ωB97M-V on a cluster": 0.5}]}]}